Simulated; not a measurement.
{"formula": "TmFeO3", "space_group": "Pnma", "property": "the electronic and static permittivities, Born charges and optical vibrations at Γ", "method": {"name": "the dielectric response, starting from the crystal as relaxed in PBE+U (U = 3.5 eV on Fe)", "program": "our DFT code", "run_in": "PBE+U", "as_run": ["Our DFT code calculated the response to a field and the vibrations at Γ by perturbation theory in PBE+U, for the relaxed crystal, in its magnetic order."], "by_quantity": ["birefringence: PBE+U, of the electrons alone, at long wavelengths; in size", "refractive index: PBE+U, of the electrons alone, at long wavelengths"], "in_general": "Perturbation theory gives the electronic permittivity and, except in most magnets, the Born charges. Where it can't take the ground state's functional, another stands in. Harmonic vibrations give the ions' part. Against measurements, r²SCAN's electronic permittivity was typically 5% off (HSE06's 2%), at worst 31% high or 66% low, and the top frequency 3%. Across 120 crystals, r²SCAN's static permittivity was typically 4% off below 20, and 21% above. Our DFT code gives the electrons' response and force constants. A repeat uses VASP. Our own scripts take slopes where runs give only forces or Berry phases, impose symmetry and sum rules, find the modes, and apply Gonze and Lee's formulas.", "caveats": ["Our PAW files hold the 4f electrons of Tm in the core, as those of a trivalent ion, so its 4f moments and levels are left out unless a method treats that shell by name."]}, "notes": ["Our DFT code calculated the response to a field and the vibrations at Γ by perturbation theory in PBE+U, for the relaxed crystal, in its magnetic order."], "structure": {"cell": {"a": 5.604, "b": 7.67, "c": 5.256}, "sites": [["Tm", "4c", 0.0717, 0.25, 0.4778], ["Fe", "4a", 0, 0, 0], ["O", "4c", 0.4513, 0.25, 0.6247], ["O", "8d", 0.1934, 0.5638, 0.6907]], "relaxed_in": "PBE+U (U = 3.5 eV on Fe)", "starting_structure": "a measured one from the Crystallography Open Database"}, "values": {"electronic_permittivity": 6.22, "static_permittivity": 29.4, "refractive_index": 2.493, "birefringence": 0.086, "lowest_optical_vibration_at_Γ_in_cm⁻¹": 64, "highest_vibration_at_Γ_without_the_longitudinal_shift_in_cm⁻¹": 604, "highest_vibration_at_Γ_with_the_longitudinal_shift_in_cm⁻¹": 614}, "notes_on_the_results": {"notes": ["Electronic permittivity ε∞, with the ions held: 6.45 along a, 6.02 along b and 6.17 along c, with a mean of 6.22. Well below the gap and above the vibrations, the mean gives a refractive index of 2.493, and the birefringence is 0.086.", "Born charges in e, as means over directions: Tm +3.80 (principal values +3.50, +3.72 and +4.18), Fe +4.02, O1 −2.61 (principal values −3.16, −2.79 and −1.88), O2 −2.61 (principal values −3.41, −2.33 and −2.08).", "Static permittivity, with the ions free and the cell held: 26.3 along a, 34.2 along b and 27.7 along c, with a mean of 29.4. Of the 23.2 that the ions add to the mean, 5.14 comes from the vibration at 130 cm⁻¹ (kinetic energy 63% O, 23% Tm and 14% Fe), 3.10 from that at 299 cm⁻¹ (50% O and 49% Fe) and 2.59 from that at 220 cm⁻¹ (51% O and 47% Fe). The lowest vibration that adds 0.1 or more is at 106 cm⁻¹ (81% Tm and 17% Fe), and adds 0.18. The polar vibrations' mean frequency, weighted by what each adds and taken over inverse squares, is 193 cm⁻¹.", "Optical vibrations at Γ, without the longitudinal shift, run from 64 to 604 cm⁻¹, and number 57. The lowest one's kinetic energy is 74% Tm and 17% O, and the highest one's 100% O. With the field that a long polar wave brings, the highest frequency in any direction is 614 cm⁻¹, and that vibration's kinetic energy is 83% O and 14% Fe."]}, "run_times": {"this_calculation": ["Our DFT code, PBE+U DFPT Γ-point phonons, permittivity and Born charges with their ground state (20 atoms, 72 k-points, 288-point k-mesh for the field's response in a reduced basis, spin-polarised): 33 min on 16 vCPUs (Intel Xeon)."]}}